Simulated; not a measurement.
{"formula": "TiVF6", "space_group": "Fm-3m", "property": "lattice thermal conductivity", "of": {"temperature_K": 300}, "method": {"name": "harmonic phonons by finite displacements in r²SCAN+U", "program": "Our DFT code for the forces and phonopy 4.13 for the interpolation, with our own scripts for the force constants and sums", "known_error": "In our tests of r²SCAN, 11 of 136 crystals with a measured structure had an imaginary mode, and in 7 crystals whose lowest mode was at 20i to 73i cm⁻¹, VASP's lay within 9 cm⁻¹ of it."}, "notes": ["The remaining notes are on the crystal's structure and ground state.", "In our tests on five chlorides and bromides, the gap in r²SCAN with a U was up to 1.5 eV too narrow. We have tested no fluoride, whose gap may be several eV too narrow.", "r²SCAN+U can choose the wrong magnetic order, or give one to a crystal that really has none."], "caution": "Some of these results are doubtful; see the notes after them.", "values": {"conductivity_W_per_m_K": null}, "structure": {"cell": {"a": 7.827}, "sites": [["Ti", "4a", 0, 0, 0], ["V", "4b", 0.5, 0.5, 0.5], ["F", "24e", 0.2411, 0, 0]], "relaxed_in": "r²SCAN+U (U = 1.4 eV on Ti and 1 eV on V)", "starting_structure": "a guess, made by putting other elements into another crystal's structure, and relaxing or resizing it with learned potentials"}, "ground_state": {"method": "r²SCAN+U", "program": "our DFT code", "energy_above_hull_meV_per_atom": 0, "magnetic_order": "ferromagnetic", "kind_of_order_is_decided_in_this_method": false}, "notes_on_the_results": {"notes": ["No conductivity was calculated, since the Boltzmann equation needs every phonon to be real.", "There are imaginary modes at 2 of the 3 wavevectors that were calculated. The lowest calculated mode is 32i cm⁻¹ at Γ. It has 100% of its kinetic energy on F. F moves furthest. So the crystal would distort at 0 K, unless zero-point motion prevents it. Heat can make such a structure stable, which harmonic phonons can't show.", "The remaining notes are on the crystal's structure and ground state.", "The magnetic order is undecided, since the lowest states are too close to rank with confidence."]}, "run_times": {"this_property": ["Our DFT code, r²SCAN+U single point (8 atoms, 8×8×8 k-mesh, spin-polarised): 12 s on 4 vCPUs (AMD EPYC).", "Our DFT code, r²SCAN+U single point, 11 runs (spin-polarised): from 24 s (8 atoms, 8×8×8 k-mesh) to 59 s (16 atoms, 256 k-points) on 16 vCPUs (AMD EPYC), summing to 7.6 min.", "Our DFT code, PBEsol+U single point, 3 runs (8 atoms, spin-polarised): from 5 s (4×4×4 k-mesh) to 8 s (7×7×7 k-mesh) on 4 vCPUs (AMD EPYC), summing to 21 s.", "Our DFT code, PBEsol+U relaxation (8 atoms, 6×6×6 k-mesh, spin-polarised, 4 steps): 11 s on 4 vCPUs (AMD EPYC).", "Our DFT code, PBEsol+U single point with band energies, 2 runs (8 atoms, 7×7×7 k-mesh, spin-polarised): 8 s (bands at 7 k-points) and 13 s (bands at 47 k-points) on 4 vCPUs (AMD EPYC).", "Our DFT code, PBEsol+U DFPT permittivity and Born charges with their ground state (8 atoms, 6×6×6 k-mesh, further k-points of its own for the field's response, spin-polarised): 35 s on 4 vCPUs (AMD EPYC).", "phonopy, phonon spectrum and thermal properties from given force constants (8 atoms): 3 s on 4 vCPUs (AMD EPYC).", "phonopy, phonon density of states from given force constants (8 atoms): 2 s on 4 vCPUs (AMD EPYC).", "Together these used 2.1 vCPU-hours."]}}